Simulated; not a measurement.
{"formula": "RuGe", "space_group": "P2_13", "property": "Bader charges", "method": {"name": "r²SCAN, with Bader's analysis of the density", "program": "our DFT code", "known_error": "In our tests on over 100 crystals, our DFT code's and VASP's mean charges of an element differed by 0.01 e in the median, and by about 0.3 e at most, in perchlorates, where our DFT code's match a calculation with all the electrons."}, "notes": ["A Bader charge is not an oxidation state: in a salt it's usually smaller, and in an alloy it also counts how the atoms share the space.", "Our own script averages the atoms' charges, and gives any maximum of the density on a bond between two like atoms of a non-metal or metalloid to those atoms.", "The remaining notes are on the crystal's structure and ground state.", "In an intermetallic compound, boride, carbide or silicide of a transition metal, the gap in r²SCAN can be too wide as well as too narrow."], "caution": "The crystal's structure or ground state is in some doubt; see the notes after the results.", "values": {"mean_charges_e": {"Ru": -0.31, "Ge": 0.31}, "mean_basin_volumes_Å3": {"Ru": 15.5, "Ge": 13.1}}, "structure": {"cell": {"a": 4.854}, "sites": [["Ru", "4a", 0.3727, 0.3727, 0.3727], ["Ge", "4a", 0.6639, 0.6639, 0.6639]], "relaxed_in": "r²SCAN", "starting_structure": "a calculated one from the Materials Project"}, "ground_state": {"method": "r²SCAN", "program": "our DFT code", "energy_above_hull_meV_per_atom": 7, "magnetic_order": "none"}, "notes_on_the_results": {"notes": ["The remaining notes are on the crystal's structure and ground state.", "Learned potentials relaxed some other structures of this formula and put them higher, and DFT didn't calculate them, so one may still be lower."]}, "run_times": {"this_property": ["Our DFT code, r²SCAN single point with Bader charges (8 atoms, 432 k-points): 29 s on 4 vCPUs (Intel Xeon)."]}}